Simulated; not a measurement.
{"formula": "Mn(PF6)2", "space_group": "P-1", "property": "magnetic ordering temperature, exchange couplings and magnons", "method": {"name": "r²SCAN+U+rVV10 (U = 1.7 eV on Mn) fit to collinear orders' energies, with a classical Monte Carlo", "program": "The DFT code and UppASD 6.0.2", "known_error": "On oxides and fluorides with a U it was mostly too low, and came within a quarter of the measured ordering temperature for 7 of 9 in our first test but only 1 of 11 in a second, where it gave 0.1 to 2 times the measured one, and it was far too high for a ferromagnetic iodide."}, "notes": ["The couplings are from the energies of collinear orders, with the relaxed crystal held. 14 runs were made, in cells of up to 30 atoms. The k-meshes have 30 to 40 points.", "The magnons are from linear spin-wave theory without anisotropy.", "The Curie–Weiss temperature is much rougher than an ordering temperature, and can have the wrong sign where couplings compete.", "A coupling's neighbours are the number of such pairs that an atom of its first site has, on average.", "With the same couplings, quantum spins S would have mean-field and Curie–Weiss temperatures (S + 1)/S times as large as these classical ones.", "With a U the couplings and magnons may still be too strong. Classical spins order too low, which can hide that in the temperature.", "The remaining notes are on the crystal's structure and ground state.", "In our tests on five chlorides and bromides, the gap in r²SCAN with a U was up to 1.5 eV too narrow. We have tested no fluoride, whose gap may be several eV too narrow.", "r²SCAN+U+rVV10 can choose the wrong magnetic order, or give one to a crystal that really has none."], "caution": "Some of these results are doubtful; see the notes after them.", "values": {"neel_temperature_K": 1.0, "mean_field_temperature_K": 2.4, "curie_weiss_temperature_K": -2.7, "model_keeps_the_order": true, "magnon_bandwidth_meV": 0.26, "fastest_magnon_speed_km_per_s": 0.18, "slowest_magnon_speed_km_per_s": 0.01, "mean_spins_with_what_they_induce_μB": {"Mn": 5.0}, "chief_couplings": [{"pair": "Mn–Mn", "distance_Å": 4.79, "neighbours": 2, "spins": "parallel", "J_meV": -0.02}, {"pair": "Mn–Mn", "distance_Å": 5.16, "neighbours": 2, "spins": "opposed", "J_meV": -0.16}, {"pair": "Mn–Mn", "distance_Å": 5.2, "neighbours": 2, "spins": "opposed", "J_meV": -0.17}, {"pair": "Mn–Mn", "distance_Å": 8.16, "neighbours": 2, "spins": "opposed", "J_meV": 0.0}, {"pair": "Mn–Mn", "distance_Å": 8.41, "neighbours": 2, "spins": "parallel", "J_meV": 0.0}]}, "structure": {"cell": {"a": 4.787, "b": 5.199, "c": 8.165, "alpha": 74.35, "beta": 90.19, "gamma": 62.11}, "sites": [["Mn", "1a", 0, 0, 0], ["P", "2i", 0.2504, 0.5103, 0.7375], ["F", "2i", -0.0039, 0.7179, 0.574], ["F", "2i", 0.0045, 0.712, 0.8562], ["F", "2i", 0.0791, 0.2895, 0.788], ["F", "2i", 0.4157, 0.7145, 0.7163], ["F", "2i", 0.5057, 0.714, 0.3522], ["F", "2i", 0.5039, 0.7171, 0.0714]], "relaxed_in": "r²SCAN+U+rVV10 (U = 1.7 eV on Mn)", "starting_structure": "a guess, made by putting other elements into another crystal's structure, and relaxing or resizing it with learned potentials"}, "ground_state": {"method": "r²SCAN+U+rVV10", "program": "dft", "energy_above_hull_meV_per_atom": 0, "magnetic_order": "antiferromagnetic"}, "notes_on_the_results": {"notes": ["They are fitted to E = −Σ J e·e over pairs of unit vectors, so a positive J favours parallel spins. There are 6 couplings, out to 8.4 Å, which take in those of longer bonds. Of the couplings, 1 is too small to tell from none, and taken as none. The fit misses the energies by 0.00 meV per spin, where those energies span 0.66 meV per spin.", "All of one atom's couplings add up to: Mn +0.61 meV. In such a sum each counts as positive where it favours this order. In the model, parallel spins lie 0.66 meV per spin above this order, with the structure held.", "In the model this order is stable against every small turn, so no spiral, canting or other order lies lower.", "In one direction its order has next to no stiffness, since its layers or chains are hardly coupled or since couplings cancel, and a lone layer or chain of such spins never quite orders. So the Monte Carlo's figure is only an estimate: the temperature at which the order spreads across the finite sample that was simulated, or across one of its layers. Whether and where the real crystal orders would depend on its anisotropy and on quantum fluctuations, which are left out."]}, "run_times": {"this_property": ["r²SCAN+U+rVV10 single point, 14 runs (30 atoms, spin-polarised): from 9 s to 16 s (both of those: 36 k-points) on 16 vCPUs (AMD EPYC), summing to 2.8 min.", "UppASD, classical Heisenberg Monte Carlo temperature scan with the model's ground state and spin waves (2 spins and 10 couplings per cell, supercells of some thousands of spins): 21 s on 16 vCPUs (Intel Xeon).", "Together these used 50 vCPU-minutes."]}}